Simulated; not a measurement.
{"formula": "MgCd3O4", "space_group": "Pmmm", "property": "point defect", "of": {"defect": "Cd on Mg's site"}, "method": {"name": "r²SCAN supercell at one k-point, searched from several starting structures in PBEsol, relaxed in VASP, given its energies by single points in our DFT code, corrected for its size, and set against HSE06's band edges", "program": "VASP 6.6.1 for the supercells' structures, with our DFT code for their energies, our DFT code for the band edges and the permittivity, and pydefect 0.10.1 for the correction", "known_error": "This sort of defect wasn't checked systematically, but donors' levels deeper than 0.1 eV were 0.4 eV from measured ones on average, and anion vacancies' 0.6 eV; formation energies were 0.5 eV off for Schottky and Frenkel pairs, nearly all in halides, and a like calculation of neutral oxygen vacancies was 0.8 eV off. All those tests but the oxygen vacancies' had VASP's energies for the supercells, and not our DFT code's. The cells weren't relaxed again in our DFT code, which would usually change the energies only slightly."}, "notes": ["Charges from +2 to −2 were calculated, in a supercell of 80 atoms whose images lie 10.3 Å apart. There, at one mean-value k-point, away from Γ, VASP relaxed 16 defect structures with PBEsol, and then, with r²SCAN, the best at each charge that the defect held. A relaxation stops, often at its first step in the second functional, once it is predicted to gain under 4 meV more in the first or 8 meV in the second, and that gain is counted. One that runs out of steps may have up to 50 meV left. The size correction (after Kumagai and Oba) uses a static permittivity of 17 to 71 by axis.", "An electron that might trap itself beside it wasn't sought. Only the nearest neighbours are listed, so longer bonds may be left out.", "The remaining notes are on the crystal's structure and ground state.", "The gap of an oxide of Zn, Cd, In or tetravalent Sn in r²SCAN is often half the real one."], "caution": "Some of these results are doubtful; see the notes after them.", "structure": {"cell": {"a": 3.233, "b": 4.614, "c": 6.56}, "sites": [["Mg", "1a", 0, 0, 0], ["Cd", "1c", 0, 0, 0.5], ["Cd", "2t", 0.5, 0.5, 0.2448], ["O", "1e", 0, 0.5, 0], ["O", "1g", 0, 0.5, 0.5], ["O", "2s", 0.5, 0, 0.2247]], "relaxed_in": "r²SCAN", "starting_structure": "a calculated one from the Open Quantum Materials Database"}, "values": {"host_band_gap_eV": 1.29, "stable_charges": [0], "transition_levels": [], "formation_energy_with_fermi_level_at_valence_band_top_eV": {"0": -0.55}, "formation_energy_with_fermi_level_in_mid_gap_eV": -0.55, "growth_for_these_energies": {"favours_the_defect": "most", "chemical_potentials_from_elements_at_0_K_eV": {"Cd": 0.0, "Mg": -3.43}, "in_equilibrium_with": ["the phases into which the crystal would decompose, in its place", "solid CdO from the Materials Project", "solid MgO from the Materials Project"]}}, "ground_state": {"method": "r²SCAN", "program": "our DFT code", "energy_above_hull_meV_per_atom": 66, "magnetic_order": "none"}, "notes_on_the_results": {"notes": ["Its formation energy is below zero at every Fermi level, so either the crystal takes up this defect in bulk, or a competing phase that would limit it isn't listed.", "Aligned by the mean electrostatic potential, HSE06's valence-band top lies 0.72 eV below r²SCAN's, and its conduction-band bottom 0.12 eV above r²SCAN's, whose gap is 0.44 eV with the supercell's settings. Unless it is said below, a deep level stays put while those edges move, so its depth changes by that edge's shift.", "The formation energies and levels are from single points in our DFT code with r²SCAN, at the same k-point, on the structures that VASP relaxed: the perfect cell's and the defect's at charges of +2 and 0. The elements' energies are our DFT code's too, as the chemical potentials are. The structures, the spins and the orbitals that decide which states count are VASP's. So are r²SCAN's own gap and band edges above.", "The defect is neutral at every Fermi level, with no level in the gap.", "At a charge of 0, it has 6 O at 2.32 to 2.46 Å, where Mg had 6 O at 2.19 to 2.31 Å.", "These energies put the crystal 66 meV per atom above its competing phases of other formulas, so it is taken as level with them, which narrows the chemical potentials' range or fixes them.", "With the Fermi level at the valence-band top, the formation energy is 0.76 eV at a charge of +2. By these runs that charge is never stable, and in a larger cell the defect may not keep it.", "O₂ is taken as no richer than at 1000 K and 1 bar, and all else is at 0 K. No growth is in equilibrium with so unstable a crystal. Its own atoms' chemical potentials are on average 0.07 eV higher than those that are used, and one element's may be many times that, which would shift the formation energies, but not the levels.", "Another form of this crystal is 5 meV per atom lower, so this one may be unstable to a distortion that this supercell can't hold."]}, "run_times": {"this_property": ["Our DFT code, r²SCAN single point (8 atoms, 96 k-points): 7 s on 4 vCPUs (Intel Xeon).", "Our DFT code, HSE06 single point with band energies (8 atoms, 144 k-points, bands at 3 k-points): 56 s on 16 vCPUs (Intel Xeon).", "Our DFT code, r²SCAN single point with band energies (8 atoms, 250 k-points, bands at 4 k-points): 12 s on 4 vCPUs (Intel Xeon).", "Our DFT code, r²SCAN DFPT Γ-point phonons, permittivity and Born charges with their ground state (8 atoms, 360 k-points, further k-points of its own for the field's response): 77 s on 16 vCPUs (Intel Xeon).", "Our DFT code, r²SCAN DFPT Γ-point phonons with their ground state (8 atoms, 1,540 k-points): 74 s on 16 vCPUs (Intel Xeon).", "pydefect, finite-size charge corrections, 17 runs: 2 to 3 s each on 4 vCPUs (AMD EPYC), summing to 44 s.", "Our DFT code, r²SCAN single point, 3 runs (80 atoms, 1 k-point): from 55 s to 75 s on 4 vCPUs (Intel Xeon), summing to 3.4 min.", "Its runs, timed or not, include those on the perfect crystal, and any on an element, but not those behind its hull of competing phases."]}}